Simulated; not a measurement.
{"formula": "Ba2PdAu3Zn4", "space_group": "P-4m2", "property": "optical response and colour of a metal", "method": {"name": "r²SCAN", "program": "dft", "known_error": "In our tests on 21 metals, its reflectance near 633 nm missed the measured one by 4 percentage points in the median, but by 19 to 28 in copper, TiN and AuAl₂, and in an earlier test by 38 in VN."}, "notes": ["The spectrum is that of independent particles, without local fields or spin–orbit coupling. The free electrons' damping isn't calculated, but taken as 0.1 eV. The transitions between bands are smeared by 0.1 eV, and their lifetimes, which would smooth peaks and dips, are left out.", "A reflectance is a flat surface's at normal incidence, and the colour is that of its mirror reflection in daylight. They and ε are means over polarisations. The film is free-standing and has that mean ε, and the sunlight is AM1.5G. The sphere is far smaller than the wavelength, and a value for a range is a mean over photon energy. The dip is the lowest clear local minimum from 390 to 750 nm, and its place is only rough.", "r²SCAN puts the filled d bands of Au too high, so any transitions from them begin too low, in a true metal by some tenths of an eV.", "The lowest plasmon is taken as the first energy at which ε₁ rises through zero with an ε₂ under 2, or under 5 if that zero is sharp. The strongest peak of energy loss can lie far higher. Over 8 eV ε₁ often grazes zero, so the plasmon can be many eV wide, and another zero could have counted. Its energy hasn't been tested against measurement."], "values": {"unscreened_plasma_energy_of_free_electrons_eV": 4.38, "least_unscreened_plasma_energy_over_polarisations_eV": 3.3, "polarisation_of_plasmon_and_onset": "across c", "lowest_plasmon_eV": 19.52, "interband_onset_eV": null, "reflectance_percent": {"450 nm": 60, "550 nm": 63, "633 nm": 64, "650 nm": 66}, "permittivity_at_633_nm": {"ε1": -9.4, "ε2": 13}, "dip_in_reflectance": {"wavelength_nm": 580, "reflectance_percent": 59}, "interband_ε2": {"0.5 eV": 72, "0.75 eV": 36, "1 eV": 35, "1.25 eV": 29, "1.5 eV": 23, "2 eV": 13, "3 eV": 5.8, "5 eV": 5.1}, "plasmonic_quality_−ε1/ε2_at_633_nm": 0.71, "colour_CIELAB": {"L*": 83, "a*": -2, "b*": 1, "C*": 2}, "sunlight_absorbed_by_an_opaque_piece_percent": 33, "daylight_through_a_10_nm_film_percent": 29, "width_of_hyperbolic_range_eV": 0.0, "absorption_of_a_small_sphere_in_water_um2_per_um3": {"400 to 700 nm": 24, "700 to 1350 nm": 4.8}, "mean_interband_ε2_from_800_to_2500_nm": 36}, "structure": {"cell": {"a": 4.662, "c": 10.222}, "sites": [["Ba", "2g", 0, 0.5, 0.2436], ["Pd", "1a", 0, 0, 0], ["Au", "1b", 0.5, 0.5, 0], ["Au", "2g", 0, 0.5, 0.6237], ["Zn", "1c", 0.5, 0.5, 0.5], ["Zn", "1d", 0, 0, 0.5], ["Zn", "2g", 0, 0.5, 0.8849]], "relaxed_in": "r²SCAN", "starting_structure": "a calculated one from the Alexandria database"}, "ground_state": {"method": "r²SCAN", "program": "dft", "energy_above_hull_meV_per_atom": 33, "magnetic_order": "none"}, "notes_on_the_results": {"notes": ["The free electrons' plasma energy is 4.38 eV (4.8 across c and 3.3 along c). The plasmon is given for light polarised across c, where the crystal conducts best. That polarisation's ε₁ first rises through zero at 4.50 eV, but with an ε₂ of 3.8 that is too damped to count as a plasmon. With such a loss a zero counts only if its width is under a fifth of its energy, and this one's width is 1.75 eV. The lowest zero that is sharp, or has little loss, is the plasmon at 19.52 eV.", "Up to 8 eV, the mean ε₂ of the transitions between bands has a local peak of 5.3 at 4.9 eV. For light polarised across c, the ε₂ of the transitions between bands is already over 1 at 0.3 eV, the lowest energy that is looked at, so no onset is given. A clear window, in which it stays under 1 just above the plasmon, is looked for only where the plasmon lies under 5 eV.", "At 633 nm, by axis, ε is −7.0 + 12i across c and −14 + 15i along c. Depending on the polarisation, it reflects 60% across c and 72% along c, a contrast of 12 points.", "Between 0.5 and 5 eV, a small sphere of it in water absorbs with its most prominent peak at 4.24 eV, where its cross-section for each volume is 80 μm² per μm³ and ε is −1.2 + 3.9i for the polarisation that absorbs most. The sphere's plasmon needs ε₁ near −3.5 and a small ε₂.", "From 7.32 eV to 8 eV, the highest that is looked at, ε₁ is negative for one polarisation and positive for another, and that is the widest of several such stretches. But to count as hyperbolic it has to be larger in size than ε₂ in both, and no such range is 0.05 eV wide. Within that stretch it comes nearest at 7.48 eV, where ε is −0.11 + 2.5i across c and 0.12 + 2.6i along c."]}, "run_times": {"this_property": ["r²SCAN single point with independent-particle optics (10 atoms, 294 k-points, 147-point k-mesh for the optics, 152 bands, k·p interpolation between the k-points): 99 s on 4 vCPUs (AMD EPYC)."]}}